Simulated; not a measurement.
{"formula": "C6H10Ba2O12S2", "space_group": "P2_1/m", "property": "Bader charges", "method": {"name": "r²SCAN+rVV10, with Bader's analysis of the density", "program": "our DFT code", "known_error": "In our tests on over 100 crystals, our DFT code's and VASP's mean charges of an element differed by 0.01 e in the median, and by about 0.3 e at most, in perchlorates, where our DFT code's match a calculation with all the electrons."}, "notes": ["Sites are numbered by element in the order of the structure's list, and are given only where an element's atoms differ by 0.05 e or more.", "A Bader charge is not an oxidation state: in a salt it's usually smaller, and in an alloy it also counts how the atoms share the space.", "Our own script averages the atoms' charges, and gives any maximum of the density on a bond between two like atoms of a non-metal or metalloid to those atoms.", "The remaining notes are on the crystal's structure and ground state.", "The gap in r²SCAN+rVV10 is typically 20 to 30% too narrow, by our tests."], "caution": "The crystal's structure or ground state is in some doubt; see the notes after the results.", "values": {"mean_charges_e": {"Ba": 1.71, "H": 0.51, "C": 0.15, "O": -1.34, "S": 3.34}, "charges_of_unlike_sites_e": {"H1": 0.11, "H2": 0.06, "H3": 0.62, "H4": 0.61, "H5": 0.64, "H6": 0.57, "C1": -0.01, "C2": -0.06, "C3": 0.74, "C4": -0.24, "O1": -1.23, "O2": -1.29, "O3": -1.42, "O4": -1.43, "O5": -1.43, "O6": -1.24}, "mean_basin_volumes_Å3": {"Ba": 23.7, "H": 2.8, "C": 9.9, "O": 16.6, "S": 5.2}}, "structure": {"cell": {"a": 5.591, "b": 16.729, "c": 7.71, "beta": 93.78}, "sites": [["Ba", "4f", 0.1677, 0.0304, 0.2837], ["H", "2e", 0.4884, 0.25, 0.8556], ["H", "2e", 0.7731, 0.25, 0.4448], ["H", "4f", 0.1698, 0.6414, 0.9647], ["H", "4f", 0.2585, 0.6647, 0.789], ["H", "4f", 0.3486, 0.627, 0.5561], ["H", "4f", 0.4246, 0.1804, 0.4517], ["C", "2e", 0.3291, 0.25, 0.7675], ["C", "2e", 0.9245, 0.25, 0.5389], ["C", "4f", 0.0161, 0.176, 0.5965], ["C", "4f", 0.2277, 0.1776, 0.7118], ["O", "4f", 0.1136, 0.6515, 0.8454], ["O", "4f", 0.0843, 0.6087, 0.4563], ["O", "4f", 0.1702, 0.0607, 0.9249], ["O", "4f", 0.3404, 0.0278, 0.6551], ["O", "4f", 0.4192, 0.6007, 0.1258], ["O", "4f", 0.4964, 0.6453, 0.6261], ["S", "4f", 0.3388, 0.0871, 0.7975]], "relaxed_in": "r²SCAN+rVV10", "starting_structure": "a measured one from the Crystallography Open Database"}, "ground_state": {"method": "r²SCAN+rVV10", "program": "our DFT code", "energy_above_hull_meV_per_atom": 148, "magnetic_order": "none"}, "notes_on_the_results": {"notes": ["The basins leave out 4% of the cell, where the density is under 0.001 electrons per bohr³.", "The remaining notes are on the crystal's structure and ground state.", "The crystal's relaxation moved far from the starting structure."]}, "run_times": {"this_property": ["Our DFT code, r²SCAN+rVV10 single point with Bader charges (64 atoms, 56 k-points): 44 s on 16 vCPUs (AMD EPYC)."]}}